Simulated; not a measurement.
{"formula": "Se2O5", "space_group": "P2_1/c", "property": "band gap under pressure", "method": {"name": "r²SCAN+rVV10, from cells of slightly less and more volume with the shape and atoms relaxed, at 0 K", "program": "dft", "known_error": "In our tests of r²SCAN on nine mostly stiff crystals without moments, the gap's dE/d ln V was on average 1.0 eV from the measured one and its dE/dP 7 meV per GPa, though a soft crystal's error per GPa can be many times that."}, "notes": ["Its molecules, chains or layers are only weakly bound to one another, so the modulus, and any slope per GPa, is rough.", "The remaining notes are on the crystal's structure and ground state.", "The gap in r²SCAN+rVV10 is typically 20 to 30% too narrow, by our tests."], "caution": "Some of these results are doubtful; see the notes after them.", "values": {"gap_slope_with_pressure_meV_per_GPa": -36.4, "gap_slope_with_log_volume_eV": 0.78, "least_direct_gap_slope_with_log_volume_eV": 0.79, "hydrostatic_bulk_modulus_GPa": 21.4}, "structure": {"cell": {"a": 4.495, "b": 6.957, "c": 13.589, "beta": 92.35}, "sites": [["Se", "4e", 0.0015, 0.2033, 0.1291], ["Se", "4e", 0.1482, 0.2483, 0.8618], ["O", "4e", 0.2082, 0.6098, 0.8776], ["O", "4e", 0.2073, 0.1541, 0.0384], ["O", "4e", 0.2063, 0.7566, 0.6408], ["O", "4e", 0.2331, 0.5167, 0.3446], ["O", "4e", 0.2475, 0.2103, 0.2294]], "relaxed_in": "r²SCAN+rVV10", "starting_structure": "a measured one from the Crystallography Open Database"}, "ground_state": {"method": "r²SCAN+rVV10", "program": "dft", "energy_above_hull_meV_per_atom": 81, "band_gap_eV": 3.65, "magnetic_order": "none"}, "notes_on_the_results": {"notes": ["With 2% less and more volume (steps of 0.02 in ln V), and the shape and atoms relaxed, the pressure changes by +0.46 and −0.39 GPa, which is a bulk modulus of 21.4 GPa. Each 1% of volume changes a by 0.53%, b by 0.20% and c by 0.26%, and the angles too.", "The r²SCAN+rVV10 gap changes by −16 meV when squeezed and by +15 meV when stretched, so dE/d ln V is 0.78 eV and dE/dP is −36.4 meV per GPa.", "The gap stays direct, so the least direct gap has nearly the same slope.", "Its elastic constants didn't settle whether the structure is mechanically stable, and these results are for it with its symmetry kept.", "A slope of under 1 eV in the volume is within the method's error, so even its sign is unsure.", "The remaining notes are on the crystal's structure and ground state.", "Learned potentials relaxed some other structures of this formula and put them higher, and DFT didn't calculate them, so one may still be lower."]}, "run_times": {"this_property": ["r²SCAN+rVV10 relaxation in a fixed cell, 9 runs (28 atoms, 96 k-points): from 28 s (1 step) to 3.7 min (6 steps) on 16 vCPUs, summing to 13 min.", "r²SCAN+rVV10 single point with band energies, 3 runs (28 atoms, bands at 40 k-points): from 11 s (24 k-points) to 12 s (30 k-points) on 16 vCPUs (AMD EPYC), summing to 34 s.", "Together these used 3.7 vCPU-hours."]}}